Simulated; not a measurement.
{"material": "amorphous SiO₂/largely crystalline HfO₂ with an oxide layer of 75% Tl and 25% Sc", "family": "dipole layers between amorphous silica and largely crystalline hafnia", "design": {"dopant": "Sc", "codopant": "Tl", "share": 75}, "added_cations_1e14_per_cm2": {"Sc": 1.81, "Tl": 5.44}, "method": "Learned potentials made this structure. NEP89 quenched the two films, and PET-MAD relaxed them, and then, with every mass set to 25 u, melted the middle of the stack at 5000 K, held it at 3200 K for 4.5 ps, cooled it to 1400 K in 9 ps and then to 100 K, and relaxed it. r²SCAN at 500 eV (PAW, Γ point, dipole correction) then relaxed it for up to 12 steps, towards 0.12 eV/Å. Atoms tagged 0 stayed where the potentials put them, and those tagged 2 moved as one body. The undoped stacks' and crystalline oxides' values were calculated beforehand in the DFT code, with the same PAW files. A threshold shift is the vacuum step of a blank, which is the same stack with a layer of HfO₂, less this stack's.", "check_against_measurements": "This method missed its check: for six elements, differences between mean shifts were 0.32 V off, where 0.25 was allowed and predicting no change gives 0.44. That supports a large change's direction, and not its size. The other quantities are unchecked. Measured with Sc alone, in other stacks: −0.05 V for a whole film of its oxide, with fixed charge taken out (Adachi et al., ECS Transactions 11(4), 157, 2007). No measured shift was compared for Tl.", "limits": "There is no silicon channel, gate metal or fixed charge, and the layer was put at the interface by hand. The potentials have no explicit long-range electrostatics. PET-MAD's energies favour large dipoles more than r²SCAN's do, so it probably exaggerates differences between layers. The slab's free faces can set its gap. The melt's height is fixed by an assumed volume for each oxide, which the added thickness mostly repeats.", "note": "This is one small glass. Its step scatters from glass to glass by 0.6 to 1.2 V, depending on the layer, so only the mean of many is a prediction. A state's shares are as the DFT code divides it among the atoms, and another division would give other shares.", "zero_of_the_shifts": "The blank only adds HfO₂ to HfO₂, which should shift nothing, yet its vacuum step lies 0.26 ± 0.05 V from that of the stack with no layer, for an unknown cause. So the zero of these shifts is unsure by about that much, and those from the blank were mostly more negative than the measured ones.", "threshold_shift_of_all_cells_V": {"mean": -1.043, "standard_error": 0.072, "cells": 125, "mean_from_the_stack_with_no_layer": -0.776}, "r2SCAN": {"vacuum_step_hafnia_less_silica_eV": -0.222, "slab_gap_eV": 2.835, "highest_filled_state_shares": {"O": 0.58, "Si": 0.0, "Hf": 0.02, "Tl": 0.39, "Sc": 0.01}, "lowest_empty_state_shares": {"O": 0.33, "Si": 0.02, "Hf": 0.05, "Tl": 0.59, "Sc": 0.01}, "threshold_shift_V": -0.729, "largest_force_left_eV_per_angstrom": 0.082, "dopants": {"Sc": {"effective_coordination_number": 4.8, "oxygen_bond_angstrom": 2.079, "share_of_its_oxygens_on_Si": 0.33, "share_of_its_oxygens_on_Hf": 0.67}, "Tl": {"effective_coordination_number": 3.12, "oxygen_bond_angstrom": 2.552, "share_of_its_oxygens_on_Si": 0.41, "share_of_its_oxygens_on_Hf": 0.59}}, "Si_O_Si_bridges": 46, "oxygens_on_one_Si": 4, "O_O_bonds": 0}, "structure_from_the_learned_potentials": {"cell_angstrom": [10.5, 10.5, 29.0], "elements": "O O O O Si O O Si O O O Si O O Si O O Si O O O O O O O O O O Si O Si O Si O O Si O Si O O O O Si O Si O O Si O O Si Si Si O O Si O O O O O Si Si O Si Si O Si Si Si O O O O O O O O O O Hf Hf Hf Hf Hf O Hf O O Hf Hf O O O O O O O O Hf O O O Hf Hf O Hf O O Hf Hf O Hf O O Hf O O O O O O Hf O O Hf Hf Hf O O Hf Hf Hf O Hf O O O O O O O O O Tl Tl O Tl Sc O Sc O O O Tl Tl O Tl", "tags": "01000010101100001000110010110110011101110110101010101000111111100011011021212121222121112212122222112212122111122221211112211211211122221111122111111111111111", "positions_angstrom": [[1.927, 1.31, 7.688], [8.726, 8.291, 12.761], [3.949, 4.829, 5.917], [0.362, 1.265, 5.567], [1.901, 1.433, 6.055], [4.692, 8.739, 5.432], [4.354, 3.912, 12.29], [2.369, 4.428, 6.047], [3.287, 2.236, 10.263], [0.579, 6.617, 7.49], [1.911, 6.911, 11.266], [4.783, 5.145, 11.265], [9.398, 4.539, 7.268], [5.057, 4.369, 8.117], [8.849, 8.543, 6.112], [2.846, 0.21, 5.54], [1.708, 0.587, 11.844], [0.757, 1.27, 8.804], [10.086, 7.746, 5.391], [2.122, 8.178, 5.912], [10.082, 6.821, 14.768], [10.133, 6.169, 12.133], [7.41, 8.107, 5.479], [7.438, 3.297, 8.493], [5.762, 2.317, 10.102], [5.612, 6.641, 6.726], [4.971, 7.975, 9.649], [3.21, 8.957, 12.496], [5.364, 5.053, 6.686], [10.049, 1.998, 12.671], [3.092, 3.531, 11.234], [6.166, 9.104, 7.551], [8.04, 3.655, 7.016], [2.613, 0.452, 14.272], [0.312, 5.172, 9.654], [9.754, 8.918, 9.079], [9.86, 1.13, 8.0], [2.966, 0.061, 12.747], [4.331, 0.779, 12.072], [0.556, 2.135, 10.109], [2.357, 2.89, 5.493], [8.626, 9.498, 10.186], [7.974, 8.562, 11.345], [6.804, 4.389, 6.205], [0.804, 1.925, 11.73], [1.598, 4.3, 7.502], [6.419, 9.066, 11.733], [5.981, 8.136, 6.243], [0.754, 8.438, 13.065], [1.528, 5.65, 5.292], [4.583, 1.271, 10.525], [9.491, 1.085, 6.412], [6.057, 3.674, 9.232], [8.904, 10.156, 5.961], [3.611, 9.394, 7.738], [0.962, 7.053, 5.973], [3.415, 4.883, 10.368], [10.243, 7.634, 9.925], [7.367, 7.18, 10.678], [0.524, 9.988, 9.098], [6.122, 4.788, 10.424], [10.017, 7.394, 13.264], [5.833, 7.711, 10.982], [8.875, 8.168, 7.686], [4.966, 9.235, 8.63], [0.256, 5.11, 8.006], [5.005, 6.621, 11.876], [0.447, 6.433, 10.711], [3.306, 9.262, 6.139], [2.19, 7.694, 12.709], [4.899, 0.043, 9.563], [8.444, 2.309, 6.192], [2.593, 6.591, 23.646], [2.627, 2.778, 19.717], [2.589, 1.342, 23.649], [4.365, 8.329, 18.019], [6.091, 9.031, 23.705], [4.413, 3.108, 17.933], [4.338, 1.381, 21.695], [6.111, 5.493, 20.092], [9.592, 5.22, 22.175], [4.341, 2.634, 23.279], [0.842, 7.883, 23.276], [9.533, 4.315, 18.425], [7.84, 7.884, 23.276], [9.73, 0.256, 19.901], [0.737, 6.948, 19.588], [0.831, 3.33, 17.982], [7.84, 1.384, 21.694], [0.842, 2.633, 23.277], [0.92, 1.701, 19.464], [2.592, 9.032, 23.708], [9.824, 9.803, 16.218], [0.843, 4.105, 21.888], [0.837, 1.383, 21.693], [2.592, 3.783, 23.706], [9.59, 6.588, 23.647], [7.838, 6.634, 21.692], [6.081, 0.274, 19.981], [2.656, 9.435, 18.331], [6.09, 6.59, 23.646], [9.592, 3.779, 23.7], [2.582, 7.997, 19.802], [2.594, 10.47, 22.18], [9.489, 9.48, 18.267], [6.091, 1.341, 23.649], [6.091, 5.22, 22.176], [9.631, 2.775, 19.793], [9.584, 5.469, 20.072], [7.792, 6.951, 19.574], [4.338, 1.658, 19.558], [7.841, 9.357, 21.889], [6.091, 10.47, 22.179], [9.592, 9.028, 23.7], [6.092, 3.782, 23.703], [7.868, 1.689, 19.582], [4.339, 6.631, 21.69], [6.218, 9.884, 16.224], [6.093, 8.034, 19.789], [7.882, 0.382, 18.087], [6.098, 2.795, 19.854], [4.341, 4.105, 21.889], [4.341, 7.882, 23.277], [9.507, 8.035, 19.851], [7.824, 8.334, 17.971], [7.842, 2.634, 23.277], [6.051, 9.569, 18.209], [6.125, 4.274, 18.483], [4.341, 9.355, 21.89], [2.47, 5.485, 19.835], [2.716, 4.317, 18.184], [4.364, 6.954, 19.563], [9.593, 10.47, 22.177], [0.845, 9.356, 21.89], [2.592, 5.22, 22.176], [7.841, 4.106, 21.888], [4.282, 0.353, 18.025], [7.764, 5.571, 18.08], [7.842, 3.106, 17.989], [1.261, 0.536, 17.743], [4.522, 5.581, 18.098], [9.592, 1.338, 23.649], [0.84, 6.631, 21.692], [2.468, 6.684, 13.921], [7.766, 2.194, 12.391], [8.056, 0.931, 15.692], [2.221, 8.825, 16.228], [7.305, 7.82, 15.482], [1.143, 7.015, 16.221], [1.739, 3.285, 12.063], [1.186, 10.369, 15.758], [2.339, 5.402, 16.453], [0.779, 8.402, 18.129], [2.569, 0.236, 20.014], [4.749, 1.337, 15.63], [4.361, 5.971, 15.197], [0.226, 5.955, 17.838], [0.685, 4.233, 14.415]]}, "structure_after_r2SCAN": {"cell_angstrom": [10.5, 10.5, 29.0], "elements": "O O O O Si O O Si O O O Si O O Si O O Si O O O O O O O O O O Si O Si O Si O O Si O Si O O O O Si O Si O O Si O O Si Si Si O O Si O O O O O Si Si O Si Si O Si Si Si O O O O O O O O O O Hf Hf Hf Hf Hf O Hf O O Hf Hf O O O O O O O O Hf O O O Hf Hf O Hf O O Hf Hf O Hf O O Hf O O O O O O Hf O O Hf Hf Hf O O Hf Hf Hf O Hf O O O O O O O O O Tl Tl O Tl Sc O Sc O O O Tl Tl O Tl", "tags": "01000010101100001000110010110110011101110110101010101000111111100011011021212121222121112212122222112212122111122221211112211211211122221111122111111111111111", "positions_angstrom": [[1.927, 1.31, 7.688], [8.774, 8.374, 12.665], [3.949, 4.829, 5.917], [0.362, 1.265, 5.567], [1.901, 1.433, 6.055], [4.692, 8.739, 5.432], [4.381, 3.895, 12.22], [2.369, 4.428, 6.047], [3.354, 2.278, 10.156], [0.579, 6.617, 7.49], [1.916, 6.971, 11.138], [4.764, 5.167, 11.225], [9.398, 4.539, 7.268], [5.057, 4.369, 8.117], [8.849, 8.543, 6.112], [2.846, 0.21, 5.54], [1.774, 0.534, 11.563], [0.757, 1.27, 8.804], [10.086, 7.746, 5.391], [2.122, 8.178, 5.912], [10.089, 6.768, 14.608], [10.132, 6.216, 12.033], [7.41, 8.107, 5.479], [7.438, 3.297, 8.493], [5.838, 2.367, 10.139], [5.612, 6.641, 6.726], [4.937, 8.002, 9.666], [3.258, 8.948, 12.343], [5.364, 5.053, 6.686], [10.096, 1.8, 12.58], [3.103, 3.519, 11.187], [6.166, 9.104, 7.551], [8.04, 3.655, 7.016], [2.591, 0.523, 13.998], [0.305, 5.174, 9.635], [9.738, 8.946, 9.054], [9.86, 1.13, 8.0], [3.001, 0.05, 12.526], [4.381, 0.777, 11.953], [0.568, 2.208, 10.051], [2.357, 2.89, 5.493], [8.589, 9.536, 10.111], [7.957, 8.616, 11.288], [6.804, 4.389, 6.205], [0.848, 1.869, 11.647], [1.598, 4.3, 7.502], [6.408, 9.094, 11.715], [5.981, 8.136, 6.243], [0.803, 8.462, 13.005], [1.528, 5.65, 5.292], [4.648, 1.312, 10.441], [9.491, 1.085, 6.412], [6.075, 3.703, 9.234], [8.904, 10.156, 5.961], [3.611, 9.394, 7.738], [0.962, 7.053, 5.973], [3.379, 4.91, 10.358], [10.221, 7.655, 9.868], [7.351, 7.215, 10.65], [0.523, 10.0, 9.09], [6.109, 4.86, 10.378], [10.031, 7.429, 13.156], [5.821, 7.732, 10.988], [8.875, 8.168, 7.686], [4.966, 9.235, 8.63], [0.256, 5.11, 8.006], [4.99, 6.632, 11.862], [0.45, 6.467, 10.638], [3.306, 9.262, 6.139], [2.228, 7.705, 12.589], [4.981, 0.106, 9.459], [8.444, 2.309, 6.192], [2.63, 6.373, 23.038], [2.653, 2.542, 19.139], [2.626, 1.124, 23.041], [4.41, 8.082, 17.416], [6.127, 8.813, 23.097], [4.441, 2.866, 17.358], [4.375, 1.163, 21.087], [6.155, 5.273, 19.472], [9.628, 5.002, 21.567], [4.378, 2.416, 22.671], [0.879, 7.665, 22.668], [9.574, 4.073, 17.856], [7.876, 7.666, 22.668], [9.751, 0.036, 19.292], [0.78, 6.728, 18.996], [0.857, 3.044, 17.389], [7.877, 1.166, 21.086], [0.878, 2.415, 22.669], [0.937, 1.455, 18.89], [2.628, 8.813, 23.1], [9.784, 9.614, 15.631], [0.879, 3.887, 21.28], [0.874, 1.164, 21.085], [2.628, 3.564, 23.098], [9.626, 6.37, 23.039], [7.875, 6.415, 21.084], [6.112, 0.052, 19.379], [2.708, 9.216, 17.726], [6.126, 6.372, 23.039], [9.628, 3.561, 23.092], [2.618, 7.77, 19.18], [2.63, 10.252, 21.572], [9.514, 9.244, 17.659], [6.127, 1.123, 23.041], [6.128, 5.002, 21.568], [9.657, 2.56, 19.217], [9.609, 5.258, 19.469], [7.839, 6.715, 18.969], [4.378, 1.422, 18.971], [7.877, 9.138, 21.281], [6.128, 10.252, 21.571], [9.628, 8.81, 23.092], [6.128, 3.564, 23.095], [7.901, 1.45, 18.974], [4.376, 6.413, 21.082], [6.25, 9.566, 15.622], [6.139, 7.814, 19.184], [7.893, 0.128, 17.487], [6.138, 2.571, 19.258], [4.377, 3.886, 21.281], [4.377, 7.664, 22.669], [9.548, 7.815, 19.237], [7.865, 8.074, 17.356], [7.878, 2.416, 22.669], [6.097, 9.32, 17.632], [6.168, 4.033, 17.888], [4.378, 9.136, 21.282], [2.53, 5.26, 19.283], [2.738, 4.055, 17.666], [4.404, 6.726, 18.966], [9.629, 10.251, 21.569], [0.882, 9.138, 21.282], [2.628, 5.001, 21.568], [7.877, 3.888, 21.28], [4.335, 0.12, 17.427], [7.821, 5.329, 17.47], [7.883, 2.861, 17.391], [1.237, 0.288, 17.19], [4.532, 5.339, 17.504], [9.628, 1.119, 23.041], [0.877, 6.412, 21.084], [2.507, 6.663, 13.762], [7.996, 2.861, 12.561], [8.014, 0.561, 14.99], [2.307, 8.702, 15.679], [7.106, 7.434, 14.986], [1.345, 6.833, 15.699], [1.785, 3.202, 12.046], [1.142, 10.171, 15.234], [2.374, 4.971, 15.839], [0.815, 8.145, 17.496], [2.61, 0.016, 19.411], [4.837, 1.21, 15.155], [4.434, 5.346, 14.739], [0.394, 5.65, 17.296], [0.515, 3.889, 14.608]]}, "run_times": ["melt and quench of 2 cells with the learned potential PET-MAD, 64 runs (158 atoms): 2,250 to 5,019 s each on 4 vCPUs (AMD EPYC, Intel Xeon).", "r²SCAN relaxation, 125 runs (158 atoms): 89 to 966 s each on 16 vCPUs (AMD EPYC, Intel Xeon).", "HSE06 single point, 4 runs (158 atoms): 521 to 695 s each on 16 vCPUs (AMD EPYC, Intel Xeon)."]}